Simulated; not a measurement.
{"formula": "MgZnSnSe4", "space_group": "I-4", "property": "effective masses", "method": {"name": "r²SCAN+rVV10 without spin–orbit coupling or phonons, as the bare bands' conductivity masses, averaged over each edge's carriers at 300 K", "program": "The DFT code and BoltzTraP2 26.3.1", "known_error": "In our tests against HSE06 with spin–orbit coupling, r²SCAN's mean masses were 8% off for the electrons of 12 semiconductors and 13% off for the holes of nine, which were mostly too light."}, "notes": ["A carrier's mass is the harmonic mean over directions.", "The distance to the next band is the least at one k-point, among the states within 0.1 eV of the edge.", "Spin–orbit coupling on its heavy atoms can change the masses markedly.", "Spin–orbit coupling splits a degenerate valence top, and can make the holes' density-of-states mass lighter.", "The remaining notes are on the crystal's structure and ground state.", "The gap in r²SCAN+rVV10 is typically 20 to 30% too narrow, by our tests.", "With spin–orbit coupling a gap in r²SCAN+rVV10 is usually too narrow, so it needn't be nearer the real one than the gap without."], "structure": {"cell": {"a": 5.737, "c": 11.21}, "sites": [["Mg", "2a", 0, 0, 0], ["Zn", "2c", 0, 0.5, 0.25], ["Sn", "2b", 0, 0, 0.5], ["Se", "8g", 0.2352, 0.259, 0.6395]], "relaxed_in": "r²SCAN+rVV10", "starting_structure": "a calculated one from the Alexandria database"}, "values": {"electron_mass_mₑ": 0.23, "electron_masses_by_direction_mₑ": {"in the ab plane": 0.21, "along c": 0.26}, "electron_density_of_states_mass_mₑ": 0.21, "effective_density_of_conduction_states_at_300_K_per_cm3": 2.5e+18, "conduction_bottom_at": "Γ", "distance_to_the_next_conduction_band_eV": 1.27, "hole_mass_mₑ": 0.9, "hole_masses_by_direction_mₑ": {"in the ab plane": 0.86, "along c": 0.98}, "hole_density_of_states_mass_mₑ": 2.1, "effective_density_of_valence_states_at_300_K_per_cm3": 7.4e+19, "valence_top_at": "Γ", "distance_to_the_next_valence_band_eV": 0.0}, "ground_state": {"method": "r²SCAN+rVV10", "program": "dft", "energy_above_hull_meV_per_atom": 43, "magnetic_order": "none"}, "notes_on_the_results": {"notes": ["Two bands meet at the valence top."]}, "run_times": {"this_property": ["r²SCAN+rVV10 single point with band energies (7 atoms, 4×4×4 k-mesh, bands at 48 k-points): 16 s on 4 vCPUs (AMD EPYC).", "r²SCAN+rVV10 single point with band energies, 5 runs (7 atoms, 4×4×4 k-mesh): from 9 s (bands at 173 k-points) to 16 s (bands at 320 k-points) on 16 vCPUs (AMD EPYC), summing to 58 s.", "BoltzTraP2, band interpolation and Boltzmann transport (7 atoms, 4 bands, 714 irreducible k-points): 27 s on 4 vCPUs (AMD EPYC).", "Together these used 18 vCPU-minutes."]}}